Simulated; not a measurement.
{"formula": "ZnInAlO4", "space_group": "Cmcm", "property": "point defect", "of": {"defect": "Zn on In's site"}, "method": {"name": "HSE06 supercell at one k-point, with the atoms held where r²SCAN left them after a search in PBEsol, and corrected for its size", "program": "VASP 6.6.1, with our DFT code for the band gap and the permittivities, and pydefect 0.10.1 for the correction", "known_error": "This sort of defect wasn't checked systematically, but donors' levels deeper than 0.1 eV were 0.3 eV from measured ones on average, and anion vacancies' 0.5 eV; it binds localised holes less deeply than our study in r²SCAN, by up to 2 eV in the widest gaps."}, "notes": ["Charges from +1 to −1 were calculated, in a supercell of 84 atoms whose images lie 9.7 Å apart. There, at one mean-value k-point, away from Γ, VASP relaxed nine defect structures with PBEsol, and then, with r²SCAN, the best at each charge that the defect held. A relaxation stops, often at its first step in the second functional, once it is predicted to gain under 4 meV more in the first or 8 meV in the second, and that gain is counted. One that runs out of steps may have up to 50 meV left. The size correction (after Kumagai and Oba) uses a static permittivity of 8.0 to 18.5 by axis.", "Only the nearest neighbours are listed, so longer bonds may be left out.", "The remaining notes are on the crystal's structure and ground state.", "The gap of an oxide of Zn, Cd, In or tetravalent Sn in r²SCAN is often half the real one."], "caution": "Some of these results are doubtful; see the notes after them.", "structure": {"cell": {"a": 5.771, "b": 8.797, "c": 6.348}, "sites": [["Zn", "4c", 0, 0.3353, 0.25], ["In", "4a", 0, 0, 0], ["Al", "4c", 0, 0.6494, 0.25], ["O", "8f", 0, 0.2409, 0.5213], ["O", "8g", 0.2355, 0.5143, 0.25]], "relaxed_in": "r²SCAN", "starting_structure": "a calculated one from the Alexandria database"}, "values": {"host_band_gap_eV": 3.33, "stable_charges": [0, -1], "further_charges_may_be_stable": true, "transition_levels": [{"charges": "0/-1", "above_valence_band_eV": 0.68, "below_conduction_band_eV": 2.65}]}, "ground_state": {"method": "r²SCAN", "program": "our DFT code", "energy_above_hull_meV_per_atom": 92, "magnetic_order": "none"}, "notes_on_the_results": {"notes": ["VASP then ran HSE06 on three of the defect's structures and on the perfect cell, with the atoms held. Those are the states that were stable in r²SCAN or might become so, and the hybrid hasn't tested any other charge. The valence-band top is the perfect cell's highest level, moved by r²SCAN's step from its k-point to the true top, and the gap of 3.3 eV is HSE06's by our DFT code.", "As the Fermi level rises through the gap, the defect's charge goes from 0 to −1. (0/−1) lies 0.68 eV above the valence-band top and 2.65 eV below the conduction-band bottom. No positive state was found to be stable in the gap (but no starting structure put a second hole into the first one's distortion).", "Counting from the valence-band top, the study from r²SCAN's energies, in the same gap, has (0/−1) at 1.15 eV. That study's energy at a charge of 0 isn't plain r²SCAN's, whose self-interaction tends to spread a carrier. The trapped hole's energy is taken from its orbital, as calculated in the same structure without that carrier.", "At a charge of −1, it has 6 O at 2.06 to 2.21 Å, where In had 6 O at 2.12 to 2.21 Å. At a charge of 0, with one unpaired electron and 68% of the atoms' spin on one O, it has 6 O at 1.99 to 2.29 Å, where In had 6 O at 2.12 to 2.21 Å.", "With self-interaction taken out, the study in r²SCAN traps a hole 1.15 eV from the valence-band top, at a charge of 0. Methods can differ by half an eV or more on such a carrier, even on one structure.", "HSE06 often makes so wide a gap too narrow, by a few tenths of an eV or, in the widest, by over 2 eV, so levels may lie further from one edge or both than is given, and one just inside the true gap may be missed."]}, "run_times": {"this_property": ["Our DFT code, r²SCAN single point (14 atoms, 60 k-points): 17 s on 4 vCPUs (Intel Xeon).", "Our DFT code, HSE06 single point (14 atoms, 64 k-points): 25 s on 16 vCPUs (AMD EPYC).", "Our DFT code, r²SCAN single point with band energies (14 atoms, 180 k-points, bands at 4 k-points): 10 s on 4 vCPUs (Intel Xeon 6975P-C).", "Our DFT code, r²SCAN DFPT Γ-point phonons, permittivity and Born charges with their ground state (14 atoms, 90 k-points, further k-points of its own for the field's response): 3.3 min on 4 vCPUs (Intel Xeon Platinum 8375C).", "pydefect, finite-size charge corrections, 18 runs: 2 to 4 s each on 4 vCPUs, summing to 44 s.", "Its runs, timed or not, include those on the perfect crystal, and the semilocal search for the defect's structures."]}}